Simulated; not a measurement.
{"formula": "Au6ZnGa2", "space_group": "C2/m", "property": "optical response and colour of a metal", "method": {"name": "r²SCAN", "program": "dft", "known_error": "In our tests on 21 metals, its reflectance near 633 nm missed the measured one by 4 percentage points in the median, but by 19 to 28 in copper, TiN and AuAl₂, and in an earlier test by 38 in VN."}, "notes": ["The spectrum is that of independent particles, without local fields or spin–orbit coupling. The free electrons' damping isn't calculated, but taken as 0.1 eV. The transitions between bands are smeared by 0.1 eV, and their lifetimes, which would smooth peaks and dips, are left out.", "A reflectance is a flat surface's at normal incidence, and the colour is that of its mirror reflection in daylight. They and ε are means over polarisations. The film is free-standing and has that mean ε, and the sunlight is AM1.5G. The sphere is far smaller than the wavelength, and a value for a range is a mean over photon energy.", "r²SCAN puts the filled d bands of Au too high, so any transitions from them begin too low, in a true metal by some tenths of an eV.", "The lowest plasmon is taken as the first energy at which ε₁ rises through zero with an ε₂ under 2, or under 5 if that zero is sharp. The strongest peak of energy loss can lie far higher. Over 8 eV ε₁ often grazes zero, so the plasmon can be many eV wide, and another zero could have counted. Its energy hasn't been tested against measurement."], "values": {"unscreened_plasma_energy_of_free_electrons_eV": 6.02, "least_unscreened_plasma_energy_over_polarisations_eV": 5.26, "polarisation_of_plasmon_and_onset": "in the direction in which the crystal conducts best", "lowest_plasmon_eV": 11.1, "interband_onset_eV": null, "reflectance_percent": {"450 nm": 71, "550 nm": 77, "633 nm": 80, "650 nm": 80}, "permittivity_at_633_nm": {"ε1": -23, "ε2": 16}, "interband_ε2": {"0.5 eV": 109, "0.75 eV": 86, "1 eV": 61, "1.25 eV": 48, "1.5 eV": 30, "2 eV": 15, "3 eV": 6.3, "5 eV": 4.5}, "plasmonic_quality_−ε1/ε2_at_633_nm": 1.4, "colour_CIELAB": {"L*": 91, "a*": 0, "b*": 5, "C*": 5}, "sunlight_absorbed_by_an_opaque_piece_percent": 22, "daylight_through_a_10_nm_film_percent": 25, "width_of_hyperbolic_range_eV": 0.0, "absorption_of_a_small_sphere_in_water_um2_per_um3": {"400 to 700 nm": 16, "700 to 1350 nm": 2.3}, "mean_interband_ε2_from_800_to_2500_nm": 64}, "structure": {"cell": {"a": 11.859, "b": 4.15, "c": 7.673, "beta": 116.22}, "sites": [["Au", "4i", 0.048, 0, 0.3617], ["Au", "4i", 0.2948, 0, 0.4092], ["Au", "4i", 0.4049, 0, 0.1096], ["Zn", "2a", 0, 0, 0], ["Ga", "4i", 0.2059, 0, 0.7917]], "relaxed_in": "r²SCAN", "starting_structure": "a calculated one from the Alexandria database"}, "ground_state": {"method": "r²SCAN", "program": "dft", "energy_above_hull_meV_per_atom": 79, "magnetic_order": "none"}, "notes_on_the_results": {"notes": ["The free electrons' plasma energy is 6.02 eV (6.8 along b, 5.9 at 4° from a and 5.3 nearly perpendicular to the ab plane). The plasmon is given for light polarised in the direction in which the crystal conducts best. With the transitions between bands, the lowest plasmon lies at 11.10 eV, where that polarisation's ε₁ rises through zero and ε₂, with the free electrons' part, is 1.7.", "For light polarised in the direction in which the crystal conducts best, the ε₂ of the transitions between bands is already over 1 at 0.3 eV, the lowest energy that is looked at, so no onset is given. A clear window, in which it stays under 1 just above the plasmon, is looked for only where the plasmon lies under 5 eV.", "At 633 nm, depending on the polarisation, the reflectance runs from 77 to 82%, a contrast of 6 points by the unrounded values.", "The absorption of a small sphere of it in water has no strong, clear peak between 0.5 and 5 eV, but rises to 101 μm² per μm³ by 5 eV. The sphere's plasmon needs ε₁ near −3.5 and a small ε₂."]}, "run_times": {"this_property": ["r²SCAN single point with independent-particle optics (9 atoms, 432 k-points, 216-point k-mesh for the optics, 128 bands, k·p interpolation between the k-points): 59 s on 16 vCPUs (Intel Xeon)."]}}